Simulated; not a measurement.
{"formula": "PtGeSeS2", "space_group": "C2/m", "property": "surface energy and band edges", "of": {"face": "(1 0 0)", "termination": "S, with PtS at 0.65 Å beneath it as cut"}, "method": {"name": "r²SCAN+rVV10 on a slab, with HSE06 for the band edges that are marked so", "program": "dft", "known_error": "In our tests on ten faces, ionisation energies were on average 0.4 eV off in HSE06 and 0.8 in r²SCAN, and up to 1.1 and 1.7 too low (MgO), and seven faces' affinities 0.3 and 0.4 eV off on average, and up to 0.9 and 1.2; the surface energy is untested."}, "notes": ["Layers, chains or molecules can stay where the learned potential left them, with forces under the limit, so the outer atoms' moves are unsure.", "The cut breaks no bond between nearest neighbours.", "The slab is bare and stoichiometric. A learned potential (PET-OMat) chose its cut and starting positions, from which r²SCAN+rVV10 relaxed it, with its middle held. A reconstruction may have been missed.", "The values leave out spin–orbit coupling.", "The remaining notes are on the crystal's structure and ground state.", "The gap in r²SCAN+rVV10 is typically 20 to 30% too narrow, by our tests."], "values": {"surface_energy_J_per_m2": 0.18, "ionisation_energy_eV": 5.84, "electron_affinity_eV": 4.7, "ionisation_energy_hse06_eV": 6.25, "electron_affinity_hse06_eV": 4.47, "gap_at_face_eV": 1.14, "tensile_surface_stress_averaged_over_directions_N_per_m": 0.1, "outer_atoms_move_out_from_slab_middle_A": {"S": 0.02}}, "structure": {"cell": {"a": 14.471, "b": 3.525, "c": 9.417, "beta": 109.75}, "sites": [["Pt", "4i", 0.1224, 0, 0.4894], ["Ge", "4i", 0.4201, 0, 0.1913], ["Se", "4i", 0.4051, 0, 0.6986], ["S", "4i", 0.1271, 0, 0.9644], ["S", "4i", 0.3278, 0, 0.3407]], "relaxed_in": "r²SCAN+rVV10", "starting_structure": "a calculated one from the Open Quantum Materials Database", "slab": {"atoms": 30, "thickness_A": 20.4, "surface_cell": {"a": 3.52, "b": 9.42, "gamma": 90.0}}}, "ground_state": {"method": "r²SCAN+rVV10", "program": "dft", "energy_above_hull_meV_per_atom": 78, "magnetic_order": "none"}, "run_times": {"this_property": ["The learned potential PET-OMat, first guess at the structure, which DFT may not use (10 atoms): 10 s on 4 vCPUs (AMD EPYC).", "The learned potential PET-OMat, screening and relaxations of candidate slabs, 3 runs (at most 128 atoms): from 32 s (1 face) to 5.4 min (15 faces) on 16 vCPUs, summing to 6.8 min.", "r²SCAN+rVV10 relaxation in a fixed cell, 6 runs (cell with vacuum): from 11 s (20 atoms, 15 k-points, 5 steps) to 28 s (30 atoms, 15 k-points, 6 steps) on 16 vCPUs, summing to 1.8 min.", "r²SCAN+rVV10 single point, 9 runs: from 13 s (10 atoms, 72 k-points) to 42 s (20 atoms, 18 k-points, cell with vacuum) on 4 vCPUs, summing to 3.3 min.", "r²SCAN+rVV10 single point, 3 runs (30 atoms, 18 k-points, cell with vacuum): 11 to 17 s each on 16 vCPUs (AMD EPYC), summing to 43 s.", "r²SCAN+rVV10 single point with band energies, 3 runs (30 atoms, 18 k-points, cell with vacuum): from 29 s (bands at 23 k-points) to 35 s (bands at 38 k-points) on 16 vCPUs (AMD EPYC), summing to 99 s.", "r²SCAN+rVV10 single point with band energies, 2 runs (10 atoms, bands at 1 k-point): 7 s (36 k-points) and 9 s (60 k-points) on 4 vCPUs.", "HSE06 single point with band energies (10 atoms, 60 k-points, bands at 3 k-points): 23 s on 16 vCPUs (AMD EPYC).", "HSE06 single point, 3 runs (20 atoms, 8 k-points, cell with vacuum): 21 to 47 s each on 16 vCPUs, summing to 96 s.", "Together these used 3.7 vCPU-hours.", "These runs were for 3 cuts of its faces together."]}}